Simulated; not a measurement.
{"formula": "La5As4Te", "space_group": "Immm", "property": "Bader charges", "method": {"name": "r²SCAN+rVV10, with Bader's analysis of the density", "program": "our DFT code", "known_error": "In our tests on over 100 crystals, our DFT code's and VASP's mean charges of an element differed by 0.01 e in the median, and by about 0.3 e at most, in perchlorates, where our DFT code's match a calculation with all the electrons."}, "notes": ["A Bader charge is not an oxidation state: in a salt it's usually smaller, and in an alloy it also counts how the atoms share the space.", "Our own script averages the atoms' charges, and gives any maximum of the density on a bond between two like atoms of a non-metal or metalloid to those atoms.", "Electrons between the atoms, as in an electride, count as an atom's unless the density has a maximum there.", "The values leave out spin–orbit coupling."], "caution": "The crystal's structure or ground state is in some doubt; see the notes after the results.", "values": {"mean_charges_e": {"La": 1.64, "As": -1.72, "Te": -1.31}, "mean_basin_volumes_Å3": {"La": 23.3, "As": 36.3, "Te": 40.6}}, "structure": {"cell": {"a": 4.389, "b": 6.242, "c": 22.085}, "sites": [["La", "2a", 0, 0, 0], ["La", "4i", 0, 0, 0.1989], ["La", "4i", 0, 0, 0.3904], ["As", "4j", 0.5, 0, 0.0992], ["As", "4j", 0.5, 0, 0.2978], ["Te", "2d", 0.5, 0, 0.5]], "relaxed_in": "r²SCAN+rVV10", "starting_structure": "a calculated one from the Alexandria database"}, "ground_state": {"method": "r²SCAN+rVV10", "program": "our DFT code", "energy_above_hull_meV_per_atom": 10, "magnetic_order": "none"}, "notes_on_the_results": {"notes": ["The remaining notes are on the crystal's structure and ground state.", "Another structure of this formula, one built by analogy with a form of Th₅As₄Te, in space group C2/m, lies 10 meV per atom below the crystal."]}, "run_times": {"this_property": ["Our DFT code, r²SCAN+rVV10 single point with Bader charges (10 atoms, 336 k-points): 18 s on 16 vCPUs (Intel Xeon)."]}}